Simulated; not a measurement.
{"series": "dissociative adsorption, as the cover of the other sites changes (reaction: Si₃H₈(g) → SiH(SiH₃)₂* + H*; crystal: Si; face: (001)-2×1 with rebonded SB steps; at two neighbouring rebonded atoms at a step's foot (bare Si and bare Si))", "what_changes": "the cover of the other sites", "about": "These values are gathered from the members' own records, and the series may have further members that aren't given here. A pair of members is compared in the methods that have both. The methods disagree on it if two put it in opposite orders, each by more than any stated margin, and it's otherwise too close to tell if one is within that margin. Signs are counted likewise. A percentage is null where the mean size is within the margin. Agreement between methods doesn't show that they're right.", "quantities": [{"quantity": "the adsorption energy, in eV", "methods_and_checks": ["Plane-wave PAW DFT on slabs in the DFT code, with no zero-point terms. A learned potential proposed the structures, r²SCAN+rVV10 converged them, and any other method is a single point on those. This sort of step missed our check against measurements. Against 3 measured activation energies of hydrides' and HCl's sticking on Si(001) and Ge(001), with zero-point terms added and the lowest of our mechanisms for each, r²SCAN+rVV10 was off by 0.33 eV on average (98% of their mean size), and too low in each. On the same structures the error was 0.26 eV (77%) in HSE06-D3(BJ), 0.21 eV (62%) in rev-vdW-DF2, 0.19 eV (57%) in RPBE. An apparent activation energy of sticking is only a rough measure of the saddle's energy from the gas. RPBE has no dispersion term, so can put a state that dispersion binds, as it does a large adsorbed molecule, far too high. The methods' agreement is therefore also counted without it."], "members": [{"member": "H", "r²SCAN+rVV10": -0.59, "HSE06-D3(BJ)": -0.87, "rev-vdW-DF2": -0.81, "RPBE": 0.22}, {"member": "none", "note": "Its own record lists a doubt.", "r²SCAN+rVV10": -0.86, "HSE06-D3(BJ)": -1.17, "rev-vdW-DF2": -0.86, "RPBE": 0.11}], "agreement": {"margin": 0.03, "all methods but RPBE": {"on_each_member's_sign": {"agree": 2, "disagree": 0}, "on_each_pair's_order": {"agree": 1, "disagree": 0}}, "all methods": {"on_each_member's_sign": {"agree": 0, "disagree": 2}, "on_each_pair's_order": {"agree": 1, "disagree": 0}}, "HSE06-D3(BJ) against r²SCAN+rVV10": {"on_each_member's_sign": {"agree": 2, "disagree": 0}, "on_each_pair's_order": {"agree": 1, "disagree": 0}, "mean_difference": -0.295, "mean_absolute_difference_as_percent_of_the_mean_size": 40.7, "mean_absolute_difference_in_changes_between_members_as_percent_of_their_mean_size": 11.1}, "rev-vdW-DF2 against r²SCAN+rVV10": {"on_each_member's_sign": {"agree": 2, "disagree": 0}, "on_each_pair's_order": {"agree": 1, "disagree": 0}, "mean_difference": -0.11, "mean_absolute_difference_as_percent_of_the_mean_size": 15.2, "mean_absolute_difference_in_changes_between_members_as_percent_of_their_mean_size": 81.5}, "RPBE against r²SCAN+rVV10": {"on_each_member's_sign": {"agree": 0, "disagree": 2}, "on_each_pair's_order": {"agree": 1, "disagree": 0}, "mean_difference": 0.89, "mean_absolute_difference_as_percent_of_the_mean_size": 122.8, "mean_absolute_difference_in_changes_between_members_as_percent_of_their_mean_size": 59.3}}}, {"quantity": "the reaction energy, in eV", "methods_and_checks": ["Plane-wave PAW DFT on slabs in the DFT code, with no zero-point terms. A learned potential proposed the structures, r²SCAN+rVV10 converged them, and any other method is a single point on those. This sort of step missed our check against measurements. Against 3 measured activation energies of hydrides' and HCl's sticking on Si(001) and Ge(001), with zero-point terms added and the lowest of our mechanisms for each, r²SCAN+rVV10 was off by 0.33 eV on average (98% of their mean size), and too low in each. On the same structures the error was 0.26 eV (77%) in HSE06-D3(BJ), 0.21 eV (62%) in rev-vdW-DF2, 0.19 eV (57%) in RPBE. An apparent activation energy of sticking is only a rough measure of the saddle's energy from the gas. RPBE has no dispersion term, so can put a state that dispersion binds, as it does a large adsorbed molecule, far too high. The methods' agreement is therefore also counted without it."], "members": [{"member": "H", "note": "In RPBE another of its products lies lower.", "r²SCAN+rVV10": -2.83, "HSE06-D3(BJ)": -3.11, "rev-vdW-DF2": -2.83, "RPBE": -1.89}, {"member": "none", "note": "Its own record lists a doubt.", "r²SCAN+rVV10": -3.1, "HSE06-D3(BJ)": -3.41, "rev-vdW-DF2": -2.84, "RPBE": -1.86}], "agreement": {"margin": 0.03, "all methods but RPBE": {"on_each_member's_sign": {"agree": 2, "disagree": 0}, "on_each_pair's_order": {"agree": 0, "disagree": 0, "too_close_to_tell": 1}}, "all methods": {"on_each_member's_sign": {"agree": 2, "disagree": 0}, "on_each_pair's_order": {"agree": 0, "disagree": 0, "too_close_to_tell": 1}}, "HSE06-D3(BJ) against r²SCAN+rVV10": {"on_each_member's_sign": {"agree": 2, "disagree": 0}, "on_each_pair's_order": {"agree": 1, "disagree": 0}, "mean_difference": -0.295, "mean_absolute_difference_as_percent_of_the_mean_size": 9.9, "mean_absolute_difference_in_changes_between_members_as_percent_of_their_mean_size": 11.1}, "rev-vdW-DF2 against r²SCAN+rVV10": {"on_each_member's_sign": {"agree": 2, "disagree": 0}, "on_each_pair's_order": {"agree": 0, "disagree": 0, "too_close_to_tell": 1}, "mean_difference": 0.13, "mean_absolute_difference_as_percent_of_the_mean_size": 4.4, "mean_absolute_difference_in_changes_between_members_as_percent_of_their_mean_size": 96.3}, "RPBE against r²SCAN+rVV10": {"on_each_member's_sign": {"agree": 2, "disagree": 0}, "on_each_pair's_order": {"agree": 0, "disagree": 0, "too_close_to_tell": 1}, "mean_difference": 1.09, "mean_absolute_difference_as_percent_of_the_mean_size": 36.8, "mean_absolute_difference_in_changes_between_members_as_percent_of_their_mean_size": 111.1}}}]}